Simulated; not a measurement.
{"formula": "AgPd6Se8", "space_group": "R-3", "property": "relaxed structure and formation energy", "method": {"name": "r²SCAN", "program": "dft", "known_error": "On compounds other than oxides and halides in our tests, it missed measured formation enthalpies by 0.06 eV per atom and volumes by 1.6% on average. Its competing phases and elements may have used any of our builds. Put on one zero, their energies agreed within 0.13 meV per atom in nine of ten, but about one magnetic run in fifty ended in another state."}, "notes": ["A learned potential took the relaxation's first steps, and DFT finished it. No distortion of lower symmetry was looked for, except any that an order of spins or orbitals brings, so the crystal may be unstable against one.", "The hull is built from a list of measured and predicted phases of these elements, in the same method. Most of those were relaxed by a learned potential and then loosely by DFT, which in a few left the potential's cell as it was.", "In our tests the cohesive energies of 22 transition metals missed by 0.4 eV per atom on average, and a compound carries its elements' errors in proportion.", "The states at the Fermi level are averaged over about 0.1 eV.", "A label such as Se1 counts that element's sites, in the structure's order.", "The formation energy is relative to fcc Ag, fcc Pd (ferromagnetic in r²SCAN, unlike the real metal; the moments lower that metal by about 10 meV per Pd atom) and trigonal Se.", "Our list of phases has no other structure of this formula, so none was compared."], "values": {"formation_energy_eV_per_atom": -0.242, "energy_above_hull_meV_per_atom": 106, "cohesive_energy_eV_per_atom": 3.42, "band_gap_eV": 0.0, "states_at_fermi_level_per_eV_per_atom": 0.51, "unenhanced_sommerfeld_coefficient_mJ_per_K2_per_mol_of_atoms": 1.19, "density_g_per_cm3": 7.29, "volume_Å3_per_atom": 20.92, "magnetic_order": "none", "dimensions_of_bonding": 3, "is_polar": false, "nearest_neighbours_Å": {"Pd–Se": 2.49, "Ag–Se": 2.62}, "neighbours": {"Ag": "8 Se (2 at 2.62 and 6 at 3.24 Å, the nearest two 180° apart) [AgSe₈ cube]", "Pd": "5 Se at 2.49 to 2.61 Å and 1 Pd at 2.94 Å", "Se1": "3 Pd at 2.50 Å and 1 Ag at 2.62 Å", "Se2": "4 Pd at 2.49 to 2.61 Å and 1 Ag at 3.24 Å"}, "lowest_mixture_of_other_formulas": [{"formula": "PdSe", "space_group": "P4_2/m", "share_of_atoms": 0.4, "formation_energy_eV_per_atom": -0.389, "structure_is_from": "the Materials Project"}, {"formula": "PdSe2", "space_group": "Pbca", "share_of_atoms": 0.3, "formation_energy_eV_per_atom": -0.325, "structure_is_from": "the Materials Project"}, {"formula": "Ag2Pd3Se4", "space_group": "P2_1/c", "share_of_atoms": 0.3, "formation_energy_eV_per_atom": -0.317, "structure_is_from": "our own calculations"}], "energy_above_that_mixture_meV_per_atom": 106}, "structure": {"cell": {"a": 9.806, "c": 11.305}, "sites": [["Ag", "3a", 0, 0, 0], ["Pd", "18f", 0.0294, 0.196, 0.3853], ["Se", "6c", 0, 0, 0.2318], ["Se", "18f", 0.0137, 0.4049, 0.2528]], "relaxed_in": "r²SCAN", "before_relaxation": {"source": "a calculated one from the Alexandria database", "space_group": "R-3", "cell": {"a": 9.821, "c": 11.431}, "sites": [["Ag", "3a", 0, 0, 0], ["Pd", "18f", 0.0302, 0.1979, 0.3856], ["Se", "6c", 0, 0, 0.2325], ["Se", "18f", 0.0101, 0.4038, 0.2527]]}}, "notes_on_the_results": {"notes": ["Through its 8 Se, Ag shares edges with 6 Pd, and corners with 18 Pd. Through its 5 Se, Pd shares edges with 1 Ag and 5 Pd, and corners with 3 Ag and 4 Pd (Pd–Se–Pd 126 to 127°).", "No lower state came from starting with parallel or opposed spins."]}, "run_times": {"relaxation_and_ground_state": ["The learned potential PET-MAD, first guess at the structure, which DFT may not use (15 atoms): 11 s on 4 vCPUs (AMD EPYC).", "r²SCAN single point, 3 runs (15 atoms): from 31 s (5×5×5 k-mesh, light settings) to 40 s (128 k-points, light settings) on 4 vCPUs (Intel Xeon), summing to 1.8 min.", "r²SCAN single point, 9 runs: from 14 s to 74 s (both of those: 15 atoms, 5×5×5 k-mesh, spin-polarised, light settings) on 16 vCPUs (Intel Xeon), summing to 5.6 min.", "r²SCAN relaxation (15 atoms, 128 k-points, 6 steps): 25 s on 16 vCPUs (Intel Xeon).", "r²SCAN single point with band energies (15 atoms, 160 k-points, bands at 136 k-points): 30 s on 16 vCPUs (Intel Xeon).", "Together these used 1.9 vCPU-hours."]}}